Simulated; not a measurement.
{"formula": "LaYRh2Ge4", "space_group": "Immm", "property": "electric field gradients and quadrupole couplings", "method": {"name": "r²SCAN", "program": "dft", "known_error": "In our tests on 74 crystals, 83 quadrupole couplings of various elements lay typically 10% from the measured ones, and within 25% four times in five, though small ones can be far off."}, "notes": ["The gradients are for atoms at rest. Vzz is the tensor's principal value of largest size. A coupling is the size of eQVzz/h, for the isotope's tabulated quadrupole moment Q (Stone, IAEA, INDC(NDS)-0833, 2021). A site's number counts its element's sites in the structure's order."], "caution": "Some of these results are doubtful; see the notes after them.", "values": {"sites": {"La": {"Vzz_1e21_V_per_m2": 7.34, "asymmetry": 0.92, "Vzz_axis": "along b", "isotope": "139La", "quadrupole_coupling_size_MHz": 36.6, "highest_NQR_line_MHz": 7.11}, "Y": {"Vzz_1e21_V_per_m2": -2.45, "asymmetry": 0.16}, "Rh": {"Vzz_1e21_V_per_m2": -6.97, "asymmetry": 0.72}, "Ge1": {"Vzz_1e21_V_per_m2": -14.6, "asymmetry": 0.11, "isotope": "73Ge", "quadrupole_coupling_size_MHz": 69.0, "highest_NQR_line_MHz": 11.5}, "Ge2": {"Vzz_1e21_V_per_m2": 7.83, "asymmetry": 0.4, "isotope": "73Ge", "quadrupole_coupling_size_MHz": 37.1, "highest_NQR_line_MHz": 6.1}, "Ge3": {"Vzz_1e21_V_per_m2": 10.6, "asymmetry": 0.11, "isotope": "73Ge", "quadrupole_coupling_size_MHz": 50.2, "highest_NQR_line_MHz": 8.36}}}, "structure": {"cell": {"a": 4.356, "b": 8.926, "c": 16.108}, "sites": [["La", "4g", 0, 0.2384, 0], ["Y", "4i", 0, 0, 0.2068], ["Rh", "8l", 0, 0.2462, 0.3503], ["Ge", "4i", 0, 0, 0.4201], ["Ge", "4j", 0.5, 0, 0.0797], ["Ge", "8l", 0, 0.3471, 0.1993]], "relaxed_in": "r²SCAN", "starting_structure": "a guess, made by putting other elements into another crystal's structure, and relaxing or resizing it with learned potentials"}, "ground_state": {"method": "r²SCAN", "program": "dft", "energy_above_hull_meV_per_atom": 0, "magnetic_order": "none"}, "notes_on_the_results": {"notes": ["At Y, Rh, Ge1, Ge2 and Ge3, a coarser mesh of k-points may change the gradient by up to a quarter, or by 0.04 × 10²¹ V/m² where it is small.", "Where the asymmetry is near 1, Vzz's sign and axis say little."]}, "run_times": {"this_property": ["r²SCAN single point with electric field gradients, 2 runs (16 atoms): 16 s (288 k-points) and 23 s (648 k-points) on 16 vCPUs (AMD EPYC)."]}}